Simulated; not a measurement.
{"formula": "NaAmBO3", "space_group": "C2/m", "property": "relaxed structure and formation energy", "method": {"name": "r²SCAN", "program": "dft", "known_error": "On compounds of Pa to Cm in our tests, with or without rVV10, it missed over 50 measured formation enthalpies by 0.07 to 0.08 eV per atom and 147 volumes by 2.2% on average."}, "notes": ["DFT took every step of the relaxation. No distortion of lower symmetry was looked for, except any that an order of spins or orbitals brings, so the crystal may be unstable against one.", "The values with spin–orbit coupling rest on a further run, with no atom moved and the spins started along c. All the others leave it out. With Pa to Cm we haven't tested the coupling's effect on the formation energy against measurement, and it can differ much between functionals and between programs.", "The hull is built from a list of measured and predicted phases of these elements, in the same method. Most of those were relaxed by a learned potential and then loosely by DFT, which in a few left the potential's cell as it was.", "In our tests the cohesive energies of Th to Cm missed by up to 1 eV per atom.", "The density takes Am's mass number as 243.", "A label such as Na1 counts that element's sites, in the structure's order.", "Nearly all the compounds of Am from which the hull is built are copies of like elements' compounds, so a missing competing phase is likelier than usual.", "A partly filled 5f shell has several states in r²SCAN, and a calculation can end in one that is up to 0.1 eV per atom above the lowest, with another gap and another ranking of the magnetic orders. In our tests against measurement, r²SCAN bound trivalent americium too weakly, by about 0.8 eV for each Am atom, and tetravalent by 0.4. So it can make americium divalent where it really isn't.", "The moments on americium are the spins alone, without the orbital moment. In trivalent americium, the usual kind, the orbital moment cancels the spin, so americium may really have no moment.", "Americium has no stable isotope, so this crystal is radioactive.", "r²SCAN can give a metal moments that are too large, or that the real one lacks, and can choose the wrong order."], "caution": "Some of these results are doubtful; see the notes after them.", "structure": {"cell": {"a": 9.208, "b": 5.416, "c": 6.023, "beta": 101.94}, "sites": [["Na", "2a", 0, 0, 0], ["Na", "2c", 0, 0, 0.5], ["Am", "4i", 0.3335, 0, 0.2641], ["B", "4i", 0.3334, 0, 0.7493], ["O", "4i", 0.2082, 0, 0.843], ["O", "8j", 0.1047, 0.2811, 0.3037]], "relaxed_in": "r²SCAN", "before_relaxation": {"source": "a guess, made by putting other elements into another crystal's structure, with its cell estimated from like compounds, by learned potentials and a fit to DFT's volumes", "left_out_as_compressed": true, "compared_with": "the relaxed cell, which is over 3% larger"}}, "values": {"formation_energy_eV_per_atom": -2.578, "energy_above_hull_meV_per_atom": 34, "cohesive_energy_eV_per_atom": 5.59, "band_gap_eV": 0.0, "states_at_fermi_level_per_eV_per_atom": 0.06, "unenhanced_sommerfeld_coefficient_mJ_per_K2_per_mol_of_atoms": 0.15, "density_g_per_cm3": 7.34, "volume_Å3_per_atom": 12.25, "magnetic_order": "ferromagnetic", "kind_of_order_is_decided_in_this_method": false, "net_moment_μB_per_formula_unit": 7.0, "formation_energy_with_spin_orbit_eV_per_atom": -2.543, "band_gap_with_spin_orbit_eV": 0.0, "states_at_fermi_level_with_spin_orbit_per_eV_per_atom": 0.23, "dimensions_of_bonding": 3, "is_polar": false, "nearest_neighbours_Å": {"B–O": 1.38, "Na–O": 2.26, "Am–O": 2.56}, "neighbours": {"Na1": "6 O (2 at 2.31 and 4 at 2.42 Å) [NaO₆ octahedron, angles 78 to 102°]", "Na2": "6 O (4 at 2.26 and 2 at 2.51 Å) [NaO₆ octahedron, uneven bonds, angles 85 to 95°]", "Am": "9 O at 2.56 to 2.81 Å and 5 B at 2.92 to 3.11 Å", "B": "3 O at 1.38 Å and 5 Am at 2.92 to 3.11 Å", "O1": "1 B at 1.38 Å, 2 Na at 2.31 and 2.51 Å and 3 Am (1 at 2.56 and 2 at 2.79 Å)", "O2": "1 B at 1.38 Å, 2 Na at 2.26 and 2.42 Å and 3 Am (1 at 2.65, 1 at 2.73 and 1 at 2.81 Å)"}, "shortest_distances_of_other_pairs_Å": {"Na–Na": 3.01, "Na–Am": 3.15, "Am–Am": 3.72}, "lowest_mixture_of_other_formulas": [{"formula": "Na3Am(BO3)2", "space_group": "P2_1/c", "share_of_atoms": 0.571, "formation_energy_eV_per_atom": -2.545, "structure_is_by_analogy": true}, {"formula": "Am2O3", "space_group": "Ia-3", "share_of_atoms": 0.218, "formation_energy_eV_per_atom": -3.215}, {"formula": "Na2Am2O(BO3)2", "space_group": "P2_1/c", "share_of_atoms": 0.155, "formation_energy_eV_per_atom": -2.762, "structure_is_by_analogy": true}, {"formula": "AmB6", "space_group": "Pm-3m", "share_of_atoms": 0.056, "formation_energy_eV_per_atom": -0.5, "structure_is_by_analogy": true}], "energy_above_that_mixture_meV_per_atom": 34}, "notes_on_the_results": {"notes": ["The states at the Fermi level are averaged over about 0.1 eV. Its bands overlap so little that this average may be what gives it most of them, so they and the Sommerfeld coefficient are only rough.", "Through its 6 O, Na1 shares faces with 2 Na and 2 Am, edges with 4 Am, and corners with 4 Am and 6 B. Through its 6 O, Na2 shares faces with 2 Na and 4 Am, edges with 2 Am, and corners with 2 Am and 6 B. Through its 9 O, Am shares faces with 3 Na and 1 Am, edges with 3 Na, 4 Am and 4 B, and corners with 3 Na, 6 Am and 1 B. Through its 3 O, B shares edges with 4 Am, and corners with 6 Na and 1 Am.", "The formation energy is relative to bcc Na, distorted double hcp Am (antiferromagnetic in r²SCAN, unlike the real metal), α-rhombohedral B and O₂ molecules.", "Another structure of this formula, one built by analogy with a form of NaSrBO₃, in space group P2_1/c, lies 2 meV per atom below the crystal, which counts as a tie, and has nearly the same volume.", "The relaxed crystal is itself among the listed phases, one built by analogy with a form of NaBaBO₃.", "The magnetic order is undecided, since the lowest states are too close to rank with confidence.", "It has no gap, as the valence and conduction bands overlap, by at least 0.03 eV. r²SCAN puts the filled 5f levels of americium too high and the empty ones too low, which can close a gap, and then makes its magnetic order unreliable. Such salts are usually insulators, so the real crystal may well have a gap.", "With spin–orbit coupling it has no gap, as the valence and conduction bands, of both spins together, overlap by at least 0.02 eV. Without it there is none, as they overlap by at least 0.03 eV. The two overlaps come from different k-points, so a change in them needn't all be the coupling's."]}, "run_times": {"relaxation_and_ground_state": ["r²SCAN single point, 6 runs (12 atoms, spin-polarised): from 30 s (72 k-points) to 38 s (144 k-points, light settings) on 4 vCPUs (Intel Xeon), summing to 3.5 min.", "r²SCAN single point, 14 runs (spin-polarised): from 9 s (24 atoms, 72 k-points, light settings) to 46 s (24 atoms, 288 k-points) on 16 vCPUs, summing to 5.6 min.", "r²SCAN relaxation, 2 runs (288 k-points, spin-polarised): 2.0 min (12 atoms, 9 steps) and 3.3 min (24 atoms, 6 steps) on 16 vCPUs (Intel Xeon).", "r²SCAN single point with band energies, 4 runs (12 atoms, 576 k-points, spin-polarised): from 19 s (bands at 11 k-points) to 78 s (bands at 375 k-points) on 16 vCPUs, summing to 3.1 min.", "r²SCAN single point with density of states (12 atoms, 144 k-points, 1,152-point k-mesh for the density of states, spin-polarised): 26 s on 16 vCPUs (Intel Xeon).", "r²SCAN+SOC single point with density of states (12 atoms, 144 k-points, 1,152-point k-mesh for the density of states): 2.4 min on 16 vCPUs (Intel Xeon).", "r²SCAN+SOC single point with band energies (12 atoms, 144 k-points, bands at 19 k-points): 1.7 min on 16 vCPUs (Intel Xeon).", "Together these used 5.1 vCPU-hours."]}}